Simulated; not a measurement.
{"formula": "FeCo15Ni4", "space_group": "P4/mmm", "property": "orbital make-up of the electronic states", "method": {"name": "r²SCAN, with Löwdin's projections of the states", "program": "our DFT code", "known_error": "In our tests on 61 crystals, our DFT code and VASP agreed within 0.05 eV on a centre and 1 point on a share nine times in ten, but another choice of orbitals often changes a share by 10 to 60% of itself, and typically moves a centre by 0.1 eV, or by 0.3 for an early metal's d and 0.7 for a metal's p."}, "notes": ["Our DFT code projects the states on free atoms' orbitals, made orthogonal by Löwdin's method, and our own script averages over energy, so counts and shares are approximate.", "A shell's centre is the mean energy of the middle 80% of its filled states, over all its element's atoms, and its marks are the means around their 10% and 90% points. Its count includes its share of the bonds, so a formally empty shell has one too.", "Energies are from the Fermi level, and states are counted down to −12 eV. A shell may have gaps between its marks, so its centre is a mean and needn't be a level. Weight in a distant band can pull a mark far out, and the centre too.", "Densities of states are of both spins, and are converged to about 5%, except beside narrow peaks and in dips. Those at the Fermi level are averaged over about 0.1 eV, so beside a steep edge they take in its tail.", "The rest of the states lies in shells that aren't named, such as most elements' outer s, or in no orbital, as between the atoms. Most metals' empty p shells aren't projected on, so their neighbours' counts and shares take in part of that weight.", "The remaining notes are on the crystal's structure and ground state.", "r²SCAN puts the magnetic metals Cr, Fe and Co too low in energy beside many of their compounds, so one that has been made can seem unstable, most of all where that element is among its competing phases.", "r²SCAN can give a metal moments that are too large, or that the real one lacks, and can choose the wrong order."], "values": {"filled_shells": {"Fe 3d": {"electrons_per_atom": 6.7, "centre_eV": -3.01, "lower_mark_eV": -5.2, "upper_mark_eV": -1.0}, "Co 3d": {"electrons_per_atom": 7.7, "centre_eV": -2.99, "lower_mark_eV": -5.1, "upper_mark_eV": -1.0}, "Ni 3d": {"electrons_per_atom": 8.8, "centre_eV": -2.38, "lower_mark_eV": -4.5, "upper_mark_eV": -0.9}}, "states_at_the_fermi_level_per_eV_per_atom": 0.81, "mean_states_per_eV_per_atom_in_ranges_from_the_fermi_level": {"−1.5 to 0 eV": 1.07, "−0.3 to 0 eV": 0.76, "0 to 0.3 eV": 0.89, "0 to 1.5 eV": 1.08}, "shares_at_the_fermi_level_percent": {"Co 3d": 68, "Ni 3d": 16, "Fe 3d": 4, "the rest": 12}, "states_at_the_fermi_level_per_eV_per_atom_of_its_element": {"Fe 3d": 0.67, "Co 3d": 0.73, "Ni 3d": 0.66}}, "structure": {"cell": {"a": 3.501, "c": 17.591}, "sites": [["Fe", "1a", 0, 0, 0], ["Co", "1c", 0.5, 0.5, 0], ["Co", "2e", 0, 0.5, 0.5], ["Co", "2h", 0.5, 0.5, 0.2019], ["Co", "2h", 0.5, 0.5, 0.4003], ["Co", "4i", 0, 0.5, 0.1033], ["Co", "4i", 0, 0.5, 0.3013], ["Ni", "2g", 0, 0, 0.201], ["Ni", "2g", 0, 0, 0.4009]], "relaxed_in": "r²SCAN", "starting_structure": "a calculated one from the Alexandria database"}, "ground_state": {"method": "r²SCAN", "program": "our DFT code", "energy_above_hull_meV_per_atom": 37, "magnetic_order": "ferromagnetic"}, "notes_on_the_results": {"notes": ["Within 1.5 eV of the Fermi level the density of states, per eV and atom and averaged over about 0.1 eV, is highest (2.39) at the lower end of that range. Within 1.5 eV of the Fermi level it is lowest (0.57) at the upper end of that range."]}, "run_times": {"this_property": ["Our DFT code, r²SCAN single point with density of states (20 atoms, 300 k-points, 1,444-point k-mesh for the density of states, spin-polarised): 3.9 min on 16 vCPUs (Intel Xeon)."]}}